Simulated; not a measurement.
{"formula": "CuGaAl2", "space_group": "P4/mmm", "property": "optical response and colour of a metal", "method": {"name": "r²SCAN", "program": "dft", "known_error": "In our tests on 21 metals, its reflectance near 633 nm missed the measured one by 4 percentage points in the median, but by 19 to 28 in copper, TiN and AuAl₂, and in an earlier test by 38 in VN."}, "notes": ["The spectrum is that of independent particles, without local fields or spin–orbit coupling. The free electrons' damping isn't calculated, but taken as 0.1 eV. The transitions between bands are smeared by 0.1 eV, and their lifetimes, which would smooth peaks and dips, are left out.", "A reflectance is a flat surface's at normal incidence, and the colour is that of its mirror reflection in daylight. They and ε are means over polarisations. The film is free-standing and has that mean ε, and the sunlight is AM1.5G. The sphere is far smaller than the wavelength, and a value for a range is a mean over photon energy.", "r²SCAN puts the filled d bands of Cu too high, so any transitions from them begin too low, in a true metal by some tenths of an eV.", "The lowest plasmon is taken as the first energy at which ε₁ rises through zero with an ε₂ under 2, or under 5 if that zero is sharp. The strongest peak of energy loss can lie far higher. Over 8 eV ε₁ often grazes zero, so the plasmon can be many eV wide, and another zero could have counted. Its energy hasn't been tested against measurement."], "values": {"unscreened_plasma_energy_of_free_electrons_eV": 10.03, "least_unscreened_plasma_energy_over_polarisations_eV": 8.95, "polarisation_of_plasmon_and_onset": "across c", "lowest_plasmon_eV": 15.36, "interband_onset_eV": null, "reflectance_percent": {"450 nm": 84, "550 nm": 83, "633 nm": 83, "650 nm": 83}, "permittivity_at_633_nm": {"ε1": -39, "ε2": 33}, "interband_ε2": {"0.5 eV": 49, "0.75 eV": 34, "1 eV": 51, "1.25 eV": 69, "1.5 eV": 41, "2 eV": 30, "3 eV": 10, "5 eV": 3.3}, "plasmonic_quality_−ε1/ε2_at_633_nm": 1.2, "colour_CIELAB": {"L*": 93, "a*": 1, "b*": -1, "C*": 1}, "sunlight_absorbed_by_an_opaque_piece_percent": 15, "daylight_through_a_10_nm_film_percent": 9, "width_of_hyperbolic_range_eV": 0.0, "absorption_of_a_small_sphere_in_water_um2_per_um3": {"400 to 700 nm": 4.9, "700 to 1350 nm": 1.5}, "mean_interband_ε2_from_800_to_2500_nm": 49}, "structure": {"cell": {"a": 2.791, "c": 7.637}, "sites": [["Cu", "1a", 0, 0, 0], ["Ga", "1b", 0, 0, 0.5], ["Al", "2h", 0.5, 0.5, 0.2177]], "relaxed_in": "r²SCAN", "starting_structure": "a calculated one from the Alexandria database"}, "ground_state": {"method": "r²SCAN", "program": "dft", "energy_above_hull_meV_per_atom": 107, "magnetic_order": "none"}, "notes_on_the_results": {"notes": ["The free electrons' plasma energy is 10.03 eV (10.5 across c and 9.0 along c). The plasmon is given for light polarised across c, where the crystal conducts best. With the transitions between bands, the lowest plasmon lies at 15.36 eV, where that polarisation's ε₁ rises through zero and ε₂, with the free electrons' part, is 0.29.", "Up to 8 eV, the mean ε₂ of the transitions between bands has a local peak of 72 at 1.2 eV. For light polarised across c, the ε₂ of the transitions between bands is already over 1 at 0.3 eV, the lowest energy that is looked at, so no onset is given. A clear window, in which it stays under 1 just above the plasmon, is looked for only where the plasmon lies under 5 eV.", "At 633 nm, depending on the polarisation, it reflects 85% across c and 79% along c, a contrast of 6 points.", "The absorption of a small sphere of it in water has no strong, clear peak between 0.5 and 5 eV, but rises to 62 μm² per μm³ by 5 eV. The sphere's plasmon needs ε₁ near −3.5 and a small ε₂."]}, "run_times": {"this_property": ["r²SCAN single point with independent-particle optics (4 atoms, 968 k-points, 484-point k-mesh for the optics, 39 bands, k·p interpolation between the k-points): 25 s on 4 vCPUs (AMD EPYC)."]}}